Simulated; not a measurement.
{"formula": "SiC", "space_group": "R3m", "property": "point defect", "of": {"defect": "Al on Si's site", "site": ["Si", "3a", 0, 0, 0.2381]}, "method": {"name": "HSE06 supercell at one k-point, with the atoms held where r²SCAN left them after a search in PBEsol, and corrected for its size", "program": "VASP 6.6.1, with our DFT code for the band gap and the permittivities, and pydefect 0.10.1 for the correction", "known_error": "Only two deep acceptors' levels were checked, which were 0.06 and 0.13 eV deeper than measured; it binds localised holes less deeply than our study in r²SCAN, by up to 2 eV in the widest gaps."}, "notes": ["Only the nearest neighbours are listed, so longer bonds may be left out.", "The remaining notes are on the crystal's structure and ground state.", "The gap in r²SCAN is typically 20 to 30% too narrow, by our tests."], "caution": "Some of these results are doubtful; see the notes after them.", "values": {"host_band_gap_eV": 2.74, "stable_charges": [0, -1], "further_charges_may_be_stable": true, "transition_levels": [{"charges": "0/-1", "above_valence_band_eV": 0.39, "below_conduction_band_eV": 2.34}]}, "measured": ["Measured on SiC (6H, P63mc): defect level above the valence band 0.257 eV (for Al, acceptor, optical ionisation energy).", "Measured on SiC (4H, P63mc): defect level above the valence band 190 meV, or 0.19 eV (for Al, shallow acceptor).", "Measured on SiC (phase not stated): defect level above the valence band 0.26 eV (for Al, acceptor).", "Measured on SiC (6H, P63mc): defect level above the valence band 239 meV, or 0.239 eV (for Al, acceptor).", "Measured on SiC (4H, P63mc): defect level above the valence band 0.23 eV (for Al, acceptor).", "Measured on SiC (4H, P63mc): defect level above the valence band 0.2 eV (for Al, acceptor)."], "structure": {"cell": {"a": 3.079, "c": 52.864}, "sites": [["Si", "3a", 0, 0, 0], ["Si", "3a", 0, 0, 0.0953], ["Si", "3a", 0, 0, 0.2381], ["Si", "3a", 0, 0, 0.381], ["Si", "3a", 0, 0, 0.5238], ["Si", "3a", 0, 0, 0.6191], ["Si", "3a", 0, 0, 0.8095], ["C", "3a", 0, 0, 0.0357], ["C", "3a", 0, 0, 0.131], ["C", "3a", 0, 0, 0.2739], ["C", "3a", 0, 0, 0.4168], ["C", "3a", 0, 0, 0.5595], ["C", "3a", 0, 0, 0.6548], ["C", "3a", 0, 0, 0.8453]], "relaxed_in": "r²SCAN", "starting_structure": "a calculated one from the Materials Project"}, "ground_state": {"method": "r²SCAN", "program": "our DFT code", "energy_above_hull_meV_per_atom": 0, "magnetic_order": "none"}, "notes_on_the_results": {"notes": ["Charges from +1 to −1 were calculated, in a supercell of 126 atoms whose images lie 9.2 Å apart. There, at one mean-value k-point, away from Γ, VASP relaxed ten defect structures with PBEsol, and then, with r²SCAN, the best at each charge that the defect held. A relaxation stops, often at its first step in the second functional, once it is predicted to gain under 4 meV more in the first or 8 meV in the second, and that gain is counted. One that runs out of steps may have up to 50 meV left. The size correction (after Kumagai and Oba) uses a static permittivity of 9.8 to 10.2 by axis. Of three sites it is on the one that is lowest at a charge of −1, by 0.04 and 0.05 eV in PBEsol. Its other charges were started only there, and on another site its levels may differ. Of the seven sites that Si has, only three were calculated.", "VASP then ran HSE06 on three of the defect's structures and on the perfect cell, with the atoms held. Those are the states that were stable in r²SCAN or might become so, and the hybrid hasn't tested any other charge. The valence-band top is the perfect cell's highest level, moved by r²SCAN's step from its k-point to the true top, and the gap of 2.7 eV is HSE06's by our DFT code.", "As the Fermi level rises through the gap, the defect's charge goes from 0 to −1. (0/−1) lies 0.39 eV above the valence-band top and 2.34 eV below the conduction-band bottom. No positive state was found to be stable in the gap (but no starting structure put a second hole into the first one's distortion).", "Counting from the valence-band top, the study from r²SCAN's energies, in the same gap, has (0/−1) at 0.53 eV. That study's energy at a charge of 0 isn't plain r²SCAN's, whose self-interaction tends to spread a carrier. The trapped hole's energy is taken from its orbital, as calculated in the same structure without that carrier.", "At a charge of −1, it has 4 C at 1.97 Å, where Si had 4 C at 1.89 Å. At a charge of 0, with one unpaired electron and 43% of the atoms' spin on three C, it has 4 C at 1.97 to 2.01 Å, where Si had 4 C at 1.89 Å.", "With self-interaction taken out, the study in r²SCAN traps a hole 0.53 eV from the valence-band top, at a charge of 0. Methods can differ by half an eV or more on such a carrier, even on one structure.", "HSE06 often makes so wide a gap too narrow, by a few tenths of an eV or, in the widest, by over 2 eV, so levels may lie further from one edge or both than is given, and one just inside the true gap may be missed."]}, "run_times": {"this_property": ["Our DFT code, r²SCAN single point (14 atoms, 64 k-points): 6 s on 4 vCPUs (AMD EPYC).", "Our DFT code, HSE06 single point with band energies (14 atoms, 64 k-points, bands at 1 k-point): 23 s on 16 vCPUs (AMD EPYC).", "Our DFT code, r²SCAN single point with band energies (14 atoms, 169 k-points, bands at 4 k-points): 10 s on 4 vCPUs (AMD EPYC).", "Our DFT code, r²SCAN DFPT Γ-point phonons, permittivity and Born charges with their ground state (14 atoms, 64 k-points, further k-points of its own for the field's response): 23 s on 16 vCPUs (AMD EPYC).", "pydefect, finite-size charge corrections, 15 runs: 2 to 5 s each on 4 vCPUs, summing to 49 s.", "Its runs, timed or not, include those on the perfect crystal, and the semilocal search for the defect's structures."]}}